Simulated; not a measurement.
{"material": "amorphous SiO₂/largely crystalline HfO₂ with an oxide layer of 75% Tl and 25% Al", "family": "dipole layers between amorphous silica and largely crystalline hafnia", "design": {"dopant": "Al", "codopant": "Tl", "share": 75}, "added_cations_1e14_per_cm2": {"Al": 1.81, "Tl": 5.44}, "method": "Learned potentials made this structure. NEP89 quenched the two films, and PET-MAD relaxed them, and then, with every mass set to 25 u, melted the middle of the stack at 5000 K, held it at 3200 K for 4.5 ps, cooled it to 1400 K in 9 ps and then to 100 K, and relaxed it. r²SCAN at 500 eV (PAW, Γ point, dipole correction) then relaxed it for up to 12 steps, towards 0.12 eV/Å. Atoms tagged 0 stayed where the potentials put them, and those tagged 2 moved as one body. The undoped stacks' and crystalline oxides' values were calculated beforehand in the DFT code, with the same PAW files. A threshold shift is the vacuum step of a blank, which is the same stack with a layer of HfO₂, less this stack's.", "check_against_measurements": "This method missed its check: for six elements, differences between mean shifts were 0.32 V off, where 0.25 was allowed and predicting no change gives 0.44. That supports a large change's direction, and not its size. The other quantities are unchecked. Measured with Al alone, in other stacks: +40 mV for each 10¹⁴/cm² (Suarez-Segovia et al., IEEE Electron Device Letters), and +0.12 V for 0.56 nm of its oxide (Zheng et al., IEEE Transactions on Electron Devices, 2022). No measured shift was compared for Tl.", "limits": "There is no silicon channel, gate metal or fixed charge, and the layer was put at the interface by hand. The potentials have no explicit long-range electrostatics. PET-MAD's energies favour large dipoles more than r²SCAN's do, so it probably exaggerates differences between layers. The slab's free faces can set its gap. The melt's height is fixed by an assumed volume for each oxide, which the added thickness mostly repeats.", "note": "This is one small glass. Its step scatters from glass to glass by 0.6 to 1.2 V, depending on the layer, so only the mean of many is a prediction. A state's shares are as the DFT code divides it among the atoms, and another division would give other shares.", "zero_of_the_shifts": "The blank only adds HfO₂ to HfO₂, which should shift nothing, yet its vacuum step lies 0.26 ± 0.05 V from that of the stack with no layer, for an unknown cause. So the zero of these shifts is unsure by about that much, and those from the blank were mostly more negative than the measured ones.", "threshold_shift_of_all_cells_V": {"mean": -1.077, "standard_error": 0.091, "cells": 123, "mean_from_the_stack_with_no_layer": -0.815}, "r2SCAN": {"vacuum_step_hafnia_less_silica_eV": 0.502, "slab_gap_eV": 2.669, "highest_filled_state_shares": {"Si": 0.0, "O": 0.64, "Hf": 0.04, "Al": 0.0, "Tl": 0.31}, "lowest_empty_state_shares": {"Si": 0.42, "O": 0.56, "Hf": 0.0, "Al": 0.01, "Tl": 0.01}, "threshold_shift_V": -1.907, "largest_force_left_eV_per_angstrom": 0.735, "dopants": {"Al": {"effective_coordination_number": 4.3, "oxygen_bond_angstrom": 1.801, "share_of_its_oxygens_on_Si": 0.56, "share_of_its_oxygens_on_Hf": 0.44}, "Tl": {"effective_coordination_number": 3.92, "oxygen_bond_angstrom": 2.646, "share_of_its_oxygens_on_Si": 0.42, "share_of_its_oxygens_on_Hf": 0.63}}, "Si_O_Si_bridges": 43, "oxygens_on_one_Si": 9, "O_O_bonds": 0}, "structure_from_the_learned_potentials": {"cell_angstrom": [10.5, 10.5, 29.0], "elements": "Si O Si O O Si Si O Si O O O O Si O Si O O O O Si O Si O O Si Si Si O O O O Si O O Si O O O Si O O O Si O Si O O O O O O O Si Si O O O O O O O Si Si Si O Si O O Si O O O Hf O O O Hf Hf O Hf O O O O O O O O O O Hf O O O Hf O O O Hf O O O O O Hf O O O Hf O Hf O Hf Hf O Hf O O O O O Hf Hf O Hf Hf O O O Hf O Hf Hf O O Hf O O O Hf O Hf Hf Al Tl Tl O Tl Al O Tl O O O Tl Tl O", "tags": "00001100011011111111101000011110101011010100110101001100111000000000110012211121221212212221111111212211222122122122121112221111221221122122211111111111111111", "positions_angstrom": [[4.75, 7.036, 8.656], [2.42, 5.132, 5.911], [0.911, 1.338, 6.176], [9.968, 1.146, 5.406], [8.43, 0.954, 12.204], [7.535, 5.863, 9.264], [4.015, 5.354, 6.288], [6.361, 6.863, 8.866], [9.177, 10.267, 5.84], [10.088, 8.023, 9.668], [5.839, 0.673, 12.692], [8.077, 5.046, 8.009], [2.078, 3.73, 12.48], [4.995, 0.926, 11.361], [8.071, 5.596, 10.669], [9.702, 8.212, 11.258], [3.147, 4.472, 10.226], [8.089, 8.442, 11.346], [4.267, 0.263, 8.839], [2.085, 8.98, 9.355], [1.753, 4.694, 9.428], [4.184, 5.686, 7.897], [3.639, 9.488, 9.692], [8.884, 2.545, 8.121], [4.571, 6.675, 5.5], [6.017, 2.934, 6.263], [1.333, 4.062, 6.504], [7.337, 0.572, 13.348], [8.052, 6.932, 13.522], [9.917, 4.28, 12.716], [10.111, 6.888, 12.055], [9.097, 10.41, 7.48], [0.538, 3.492, 11.89], [2.568, 8.235, 5.519], [3.969, 10.144, 11.183], [8.727, 3.839, 7.148], [10.367, 9.646, 11.808], [6.205, 1.204, 10.19], [7.56, 3.459, 6.059], [7.258, 8.141, 12.766], [10.188, 4.301, 6.511], [4.107, 2.283, 11.422], [1.618, 2.688, 5.67], [0.97, 7.788, 8.872], [1.516, 6.279, 9.105], [9.83, 0.669, 11.49], [4.386, 8.223, 7.596], [0.35, 1.866, 11.903], [6.209, 0.022, 7.515], [9.626, 0.754, 9.886], [0.701, 8.116, 7.337], [10.209, 9.089, 5.319], [0.57, 4.053, 10.338], [3.509, 3.764, 11.656], [6.171, 10.5, 5.885], [0.667, 1.459, 7.775], [5.426, 5.702, 14.661], [4.593, 4.743, 12.344], [4.259, 7.892, 9.939], [5.818, 1.536, 5.424], [7.659, 10.104, 5.309], [1.819, 3.884, 8.026], [4.148, 8.184, 5.974], [5.887, 1.155, 8.625], [1.2, 8.951, 6.033], [4.926, 4.071, 5.871], [9.696, 1.158, 8.365], [5.078, 9.391, 5.384], [7.479, 1.434, 14.653], [5.714, 4.522, 13.563], [1.77, 10.483, 6.045], [5.759, 2.565, 7.834], [3.309, 4.205, 16.291], [4.344, 2.475, 23.266], [0.343, 9.479, 21.678], [9.625, 4.138, 19.918], [5.828, 1.28, 17.143], [0.07, 9.363, 19.438], [7.01, 7.725, 22.164], [5.222, 3.132, 14.268], [4.346, 5.974, 23.265], [3.2, 0.726, 23.688], [6.826, 7.731, 20.06], [5.642, 7.723, 23.636], [1.542, 9.462, 17.962], [0.346, 5.977, 21.678], [5.594, 9.478, 21.68], [5.79, 3.837, 17.116], [0.391, 4.225, 23.633], [8.12, 2.475, 21.875], [8.122, 5.975, 21.873], [2.485, 4.084, 18.269], [4.036, 5.325, 18.623], [6.772, 9.159, 17.895], [1.502, 7.693, 19.995], [6.087, 2.37, 18.75], [6.359, 6.446, 17.793], [9.537, 8.775, 17.69], [8.45, 4.225, 23.686], [0.147, 5.959, 19.576], [5.591, 2.476, 21.679], [3.202, 7.726, 23.687], [1.512, 0.762, 19.981], [3.839, 2.472, 18.577], [0.34, 2.474, 21.675], [9.595, 2.474, 23.263], [3.199, 4.226, 23.691], [8.082, 2.695, 18.343], [5.641, 4.224, 23.635], [9.598, 9.474, 23.266], [6.438, 0.752, 19.944], [9.595, 5.974, 23.263], [0.394, 0.726, 23.635], [8.096, 7.653, 18.369], [1.758, 4.225, 22.162], [2.872, 9.476, 21.876], [2.586, 0.814, 18.076], [5.594, 5.975, 21.678], [3.111, 1.186, 16.197], [9.46, 0.527, 19.518], [8.962, 5.78, 18.16], [8.452, 0.727, 23.69], [4.346, 9.475, 23.265], [7.008, 0.725, 22.164], [6.725, 4.382, 19.858], [2.771, 7.85, 18.322], [4.914, 5.644, 16.57], [1.116, 2.487, 18.008], [2.869, 2.476, 21.877], [2.873, 5.974, 21.876], [5.622, 9.46, 19.472], [5.642, 0.727, 23.637], [1.758, 0.724, 22.161], [5.498, 6.121, 19.632], [1.469, 5.98, 17.999], [8.12, 9.476, 21.882], [1.76, 7.725, 22.162], [3.662, 7.251, 16.637], [8.451, 7.722, 23.69], [0.393, 7.726, 23.634], [7.008, 4.225, 22.162], [1.627, 4.309, 20.059], [4.619, 2.507, 16.042], [10.418, 2.223, 19.642], [8.237, 4.34, 18.87], [8.497, 3.522, 15.108], [5.229, 9.475, 15.81], [7.232, 4.502, 13.022], [9.928, 8.243, 14.724], [8.682, 5.594, 12.443], [9.462, 7.656, 19.923], [8.531, 0.533, 16.823], [3.983, 9.886, 18.412], [7.57, 9.473, 13.728], [4.286, 7.758, 19.664], [1.611, 5.419, 14.876], [3.64, 7.535, 12.872], [5.744, 7.927, 12.468]]}, "structure_after_r2SCAN": {"cell_angstrom": [10.5, 10.5, 29.0], "elements": "Si O Si O O Si Si O Si O O O O Si O Si O O O O Si O Si O O Si Si Si O O O O Si O O Si O O O Si O O O Si O Si O O O O O O O Si Si O O O O O O O Si Si Si O Si O O Si O O O Hf O O O Hf Hf O Hf O O O O O O O O O O Hf O O O Hf O O O Hf O O O O O Hf O O O Hf O Hf O Hf Hf O Hf O O O O O Hf Hf O Hf Hf O O O Hf O Hf Hf O O Hf O O O Hf O Hf Hf Al Tl Tl O Tl Al O Tl O O O Tl Tl O", "tags": "00001100011011111111101000011110101011010100110101001100111000000000110012211121221212212221111111212211222122122122121112221111221221122122211111111111111111", "positions_angstrom": [[4.75, 7.036, 8.656], [2.42, 5.132, 5.911], [0.911, 1.338, 6.176], [9.968, 1.146, 5.406], [8.502, 1.053, 12.386], [7.556, 5.883, 9.256], [4.015, 5.354, 6.288], [6.361, 6.863, 8.866], [9.177, 10.267, 5.84], [10.087, 8.055, 9.633], [5.87, 0.539, 12.615], [8.077, 5.046, 8.009], [2.179, 3.698, 12.445], [5.014, 0.911, 11.325], [8.163, 5.631, 10.627], [9.734, 8.245, 11.227], [3.219, 4.507, 10.202], [8.12, 8.434, 11.297], [4.266, 0.266, 8.816], [2.085, 8.985, 9.333], [1.797, 4.7, 9.434], [4.184, 5.686, 7.897], [3.63, 9.493, 9.676], [8.884, 2.545, 8.121], [4.571, 6.675, 5.5], [6.017, 2.934, 6.263], [1.333, 4.062, 6.504], [7.314, 0.482, 13.35], [8.127, 6.871, 13.447], [10.045, 4.316, 12.732], [10.21, 6.951, 12.028], [9.097, 10.41, 7.48], [0.633, 3.506, 11.903], [2.568, 8.235, 5.519], [3.942, 10.166, 11.154], [8.727, 3.839, 7.148], [10.361, 9.698, 11.764], [6.242, 1.171, 10.174], [7.56, 3.459, 6.059], [7.325, 8.081, 12.718], [10.188, 4.301, 6.511], [4.194, 2.298, 11.366], [1.618, 2.688, 5.67], [0.97, 7.788, 8.872], [1.514, 6.278, 9.094], [9.824, 0.726, 11.515], [4.386, 8.223, 7.596], [0.395, 1.884, 11.897], [6.209, 0.022, 7.515], [9.565, 0.816, 9.908], [0.701, 8.116, 7.337], [10.209, 9.089, 5.319], [0.636, 4.045, 10.345], [3.597, 3.779, 11.631], [6.171, 10.5, 5.885], [0.667, 1.459, 7.775], [5.73, 5.527, 14.665], [4.697, 4.741, 12.319], [4.256, 7.9, 9.931], [5.818, 1.536, 5.424], [7.659, 10.104, 5.309], [1.819, 3.884, 8.026], [4.148, 8.184, 5.974], [5.887, 1.155, 8.625], [1.2, 8.951, 6.033], [4.926, 4.071, 5.871], [9.696, 1.158, 8.365], [5.078, 9.391, 5.384], [7.138, 1.228, 14.766], [5.877, 4.422, 13.483], [1.77, 10.483, 6.045], [5.759, 2.565, 7.834], [3.955, 3.784, 16.36], [5.085, 2.003, 23.295], [1.084, 9.006, 21.707], [10.312, 3.628, 19.912], [6.466, 0.79, 17.246], [0.764, 8.93, 19.443], [7.75, 7.253, 22.192], [5.405, 3.008, 14.083], [5.087, 5.502, 23.294], [3.941, 0.254, 23.717], [7.587, 7.257, 20.074], [6.384, 7.251, 23.665], [2.251, 9.079, 17.99], [1.086, 5.505, 21.707], [6.335, 9.005, 21.709], [6.48, 3.391, 16.916], [1.132, 3.753, 23.662], [8.86, 2.003, 21.904], [8.863, 5.503, 21.902], [3.207, 3.608, 18.3], [4.76, 4.837, 18.69], [7.475, 8.679, 17.907], [2.232, 7.207, 19.978], [6.735, 1.894, 18.8], [7.025, 5.98, 17.794], [10.22, 8.387, 17.716], [9.191, 3.753, 23.715], [0.839, 5.449, 19.6], [6.332, 2.004, 21.708], [3.943, 7.254, 23.716], [2.26, 0.307, 20.021], [4.548, 2.011, 18.708], [1.081, 2.002, 21.704], [10.336, 2.002, 23.292], [3.94, 3.754, 23.72], [8.69, 2.267, 18.217], [6.382, 3.752, 23.664], [10.339, 9.002, 23.295], [7.181, 0.298, 19.963], [10.336, 5.502, 23.292], [1.134, 0.254, 23.664], [8.818, 7.179, 18.37], [2.5, 3.753, 22.191], [3.613, 9.004, 21.905], [3.329, 0.412, 18.078], [6.335, 5.502, 21.707], [3.906, 0.754, 16.217], [10.195, 0.122, 19.49], [9.628, 5.297, 18.176], [9.193, 0.255, 23.719], [5.087, 9.003, 23.294], [7.75, 0.253, 22.194], [7.439, 3.902, 19.869], [3.56, 7.578, 18.466], [5.519, 5.199, 16.613], [1.872, 1.991, 18.014], [3.61, 2.004, 21.906], [3.614, 5.502, 21.905], [6.388, 9.0, 19.524], [6.383, 0.255, 23.666], [2.499, 0.252, 22.19], [6.235, 5.644, 19.663], [2.04, 5.336, 17.985], [8.862, 9.004, 21.911], [2.501, 7.253, 22.191], [4.2, 6.79, 16.776], [9.192, 7.25, 23.718], [1.134, 7.254, 23.663], [7.749, 3.753, 22.191], [2.316, 3.799, 20.098], [5.431, 2.024, 15.86], [11.219, 1.771, 19.688], [8.93, 3.84, 18.869], [8.665, 3.274, 15.165], [5.779, 8.999, 15.941], [7.363, 4.429, 12.868], [10.258, 7.967, 14.477], [8.762, 5.528, 12.394], [10.199, 7.192, 19.909], [9.051, 0.079, 16.86], [4.695, 9.415, 18.514], [7.655, 9.416, 13.655], [5.062, 7.306, 19.751], [2.217, 5.402, 15.442], [3.713, 7.505, 12.872], [5.81, 7.861, 12.436]]}, "run_times": ["melt and quench of 2 cells with the learned potential PET-MAD, 64 runs (158 atoms): 2,006 to 5,754 s each on 4 vCPUs (AMD EPYC, Intel Xeon).", "r²SCAN relaxation, 123 runs (158 atoms): 98 to 1,261 s each on 16 vCPUs (AMD EPYC, Intel Xeon).", "HSE06 single point, 4 runs (158 atoms): 378 to 661 s each on 16 vCPUs (AMD EPYC, Intel Xeon)."]}